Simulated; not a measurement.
{"formula": "Li7TaO6", "space_group": "R3", "property": "point defect", "of": {"defect": "interstitial H"}, "method": {"name": "DD-RSH-CAM supercell at one k-point, with the atoms held where r²SCAN left them after a search in PBEsol, and corrected for its size", "program": "VASP 6.6.1, with our DFT code for the band gap and the permittivities, and pydefect 0.10.1 for the correction", "known_error": "Hydrogen's levels were 0.13 eV from measured ones on average in eight semiconductors, though in wide gaps it came out deep where a shallow state is also seen."}, "notes": ["Charges from +1 to −1 were calculated, in a supercell of 84 atoms whose images lie 9.7 Å apart. There, at one mean-value k-point, away from Γ, VASP relaxed twelve defect structures with PBEsol, and then, with r²SCAN, the best at each charge that the defect held. A relaxation stops, often at its first step in the second functional, once it is predicted to gain under 4 meV more in the first or 8 meV in the second, and that gain is counted. One that runs out of steps may have up to 50 meV left. The size correction (after Kumagai and Oba) uses a static permittivity of 11.4 to 14.2 by axis.", "Only its likeliest places were calculated, so a lower one may have been missed. Only the nearest neighbours are listed, so longer bonds may be left out.", "The remaining notes are on the crystal's structure and ground state.", "In a wide-gap oxide of Ti, V, Nb, Ta, Mo or W, the gap in r²SCAN is typically 0 to 15% below the measured edge of absorption, by our tests."], "structure": {"cell": {"a": 5.516, "c": 14.574}, "sites": [["Li", "3a", 0, 0, 0], ["Li", "9b", 0.0059, 0.3893, 0.4619], ["Li", "9b", 0.0163, 0.7291, 0.564], ["Ta", "3a", 0, 0, 0.3475], ["O", "9b", 0.0487, 0.6766, 0.0949], ["O", "9b", 0.0555, 0.3539, 0.932]], "relaxed_in": "r²SCAN", "starting_structure": "a calculated one from the Materials Project"}, "values": {"host_band_gap_eV": 8.18, "stable_charges": [1, -1], "transition_levels": [{"charges": "+1/-1", "above_valence_band_eV": 5.68, "below_conduction_band_eV": 2.5}]}, "ground_state": {"method": "r²SCAN", "program": "our DFT code", "energy_above_hull_meV_per_atom": 35, "magnetic_order": "none"}, "notes_on_the_results": {"notes": ["VASP then ran DD-RSH-CAM on three of the defect's structures and on the perfect cell, with the atoms held. Those are the states that were stable in r²SCAN or might become so, and the hybrid hasn't tested any other charge. The valence-band top is the perfect cell's highest level, moved by r²SCAN's step from its k-point to the true top, and the gap of 8.2 eV is DD-RSH-CAM's by our DFT code. These values leave out spin–orbit coupling, which narrows the ground state's gap by 0.05 eV. DD-RSH-CAM's share of exact exchange falls from 100% at short range to 31% at long range, which is the inverse of the crystal's electronic permittivity, and is half way between at 0.4 Å. Where a band edge is made of d levels whose shell isn't full, DD-RSH-CAM's gap can be far too wide: by 1 to 3 eV in the monoxides from MnO to NiO (Liu et al., 2020, J. Phys.: Condens. Matter 32, 015502). In our tests it is 0.7 eV too wide in TiO₂, whose shell is empty, and in LiCoO₂, whose cobalt has no moment, it is 6.5 eV where HSE06 gives 4.2.", "As the Fermi level rises through the gap, the defect's charge goes from +1 to −1. (+1/−1) lies 5.68 eV above the valence-band top and 2.50 eV below the conduction-band bottom. It takes more than one electron at once (negative U), and there the charge 0 lies 0.59 eV higher.", "Counting from the valence-band top, the study from r²SCAN's energies, in HSE06's gap of 6.1 eV, has (+1/−1) at 4.31 eV. That puts (+1/−1) 1.78 eV below HSE06's conduction-band bottom.", "At a charge of +1, it has 1 O at 0.98 Å, and 2 Li atoms have moved 1.9 Å away from it. At a charge of −1, it has 6 Li at 1.72 to 1.96 Å."]}, "run_times": {"this_property": ["Our DFT code, r²SCAN DFPT permittivity and Born charges with their ground state (14 atoms, 4×4×4 k-mesh, further k-points of its own for the field's response): 6 s on 16 vCPUs (Intel Xeon).", "Our DFT code, RPA@r²SCAN dielectric matrix at one q-point with its ground state (14 atoms, 4 k-points, 1,149 empty bands, 150 eV screening cutoff): 9 s on 16 vCPUs (AMD EPYC).", "Our DFT code, DD-RSH-CAM single point (14 atoms, 50 k-points): 26 s on 16 vCPUs (AMD EPYC).", "Our DFT code, DD-RSH-CAM's screened stand-in single point with band energies (14 atoms, 50 k-points, bands at 4 k-points): 43 s on 16 vCPUs (AMD EPYC).", "Our DFT code, HSE06 single point with band energies (14 atoms, 50 k-points, bands at 4 k-points): 29 s on 16 vCPUs (AMD EPYC).", "Our DFT code, r²SCAN single point with band energies (14 atoms, 196 k-points, bands at 4 k-points): 10 s on 4 vCPUs (AMD EPYC).", "Our DFT code, r²SCAN DFPT Γ-point phonons, permittivity and Born charges with their ground state (14 atoms, 4×4×4 k-mesh, further k-points of its own for the field's response): 13 s on 16 vCPUs (AMD EPYC).", "pydefect, finite-size charge corrections, 14 runs: 2 s each on 4 vCPUs, summing to 28 s.", "Its runs, timed or not, include those on the perfect crystal, and the semilocal search for the defect's structures."]}}